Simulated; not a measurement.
{"formula": "BiTi8O7", "space_group": "Cmmm", "property": "relaxed structure and formation energy", "method": {"name": "r²SCAN", "program": "dft", "known_error": "On oxides and halides in our tests, it missed measured formation enthalpies by 0.07 eV per atom and volumes by 1% on average. Its competing phases and elements may have used any of our builds. Put on one zero, their energies agreed within 0.13 meV per atom in nine of ten, but about one magnetic run in fifty ended in another state."}, "notes": ["The values with spin–orbit coupling rest on a further run, with no atom moved and the spins started along c. All the others leave it out.", "The hull is built from a list of measured and predicted phases of these elements, in the same method. Most of those were relaxed by a learned potential and then loosely by DFT, which in a few left the potential's cell as it was.", "In our tests the cohesive energies of 22 transition metals missed by 0.4 eV per atom on average, and a compound carries its elements' errors in proportion.", "Without spin–orbit coupling, which lowers free atoms of Tl, Pb, Bi and Po, the cohesive energy is too high.", "The states at the Fermi level are averaged over about 0.1 eV.", "A label such as Ti1 counts that element's sites, in the structure's order.", "The formation energy is relative to rhombohedral Bi, ω-Ti (lower in r²SCAN than its usual form) and O₂ molecules.", "Our list of phases has no other structure of this formula, so none was compared.", "Without a U, r²SCAN can turn an insulating oxide or halide with moments into a metal."], "caution": "Some of these results are doubtful; see the notes after them.", "structure": {"cell": {"a": 7.791, "b": 16.871, "c": 3.021}, "sites": [["Bi", "2a", 0, 0, 0], ["Ti", "4h", 0.328, 0, 0.5], ["Ti", "4j", 0, 0.2957, 0.5], ["Ti", "8p", 0.184, 0.1713, 0], ["O", "2b", 0.5, 0, 0], ["O", "4j", 0, 0.1778, 0.5], ["O", "8q", 0.1777, 0.3795, 0.5]], "relaxed_in": "r²SCAN", "before_relaxation": {"source": "a calculated one from the Materials Project", "space_group": "Cmmm", "cell": {"a": 7.858, "b": 16.94, "c": 3.037}, "sites": [["Bi", "2a", 0, 0, 0], ["Ti", "4h", 0.3261, 0, 0.5], ["Ti", "4j", 0, 0.2966, 0.5], ["Ti", "8p", 0.1825, 0.1709, 0], ["O", "2b", 0.5, 0, 0], ["O", "4j", 0, 0.178, 0.5], ["O", "8q", 0.1772, 0.3799, 0.5]]}}, "values": {"formation_energy_eV_per_atom": -2.455, "energy_above_hull_meV_per_atom": 28, "cohesive_energy_eV_per_atom": 6.18, "band_gap_eV": 0.0, "states_at_fermi_level_per_eV_per_atom": 0.44, "unenhanced_sommerfeld_coefficient_mJ_per_K2_per_mol_of_atoms": 1.04, "density_g_per_cm3": 5.89, "volume_Å3_per_atom": 12.41, "magnetic_order": "ferromagnetic", "kind_of_order_is_decided_in_this_method": false, "net_moment_μB_per_formula_unit": 0.89, "formation_energy_with_spin_orbit_eV_per_atom": -2.451, "band_gap_with_spin_orbit_eV": 0.0, "states_at_fermi_level_with_spin_orbit_per_eV_per_atom": 0.45, "dimensions_of_bonding": 3, "is_polar": false, "nearest_neighbours_Å": {"Ti–O": 1.98, "Bi–Ti": 2.97}, "neighbours": {"Bi": "8 Ti (4 at 2.97 and 4 at 3.23 Å) and 2 Bi at 3.02 Å", "Ti1": "4 O (2 at 2.02 and 2 at 2.03 Å), 3 Ti (1 at 2.68 and 2 at 3.02 Å) and 2 Bi at 2.97 Å", "Ti2": "3 O (2 at 1.98 and 1 at 1.99 Å) and 10 Ti (4 at 2.94, 4 at 2.96 and 2 at 3.02 Å)", "Ti3": "4 O (2 at 2.04 and 2 at 2.09 Å), 8 Ti at 2.85 to 3.02 Å and 1 Bi at 3.23 Å", "O1 and O3": "4 Ti at 1.98 to 2.04 Å", "O2": "5 Ti (1 at 1.99 and 4 at 2.09 Å)"}, "lowest_mixture_of_other_formulas": [{"formula": "TiO", "space_group": "P-62m", "share_of_atoms": 0.875, "formation_energy_eV_per_atom": -2.804, "structure_is_from": "the Materials Project"}, {"formula": "Ti8Bi9", "space_group": "P4/nmm", "share_of_atoms": 0.082, "formation_energy_eV_per_atom": -0.227, "structure_is_from": "the Materials Project"}, {"formula": "Ti5Bi4", "space_group": "I4/m", "share_of_atoms": 0.043, "formation_energy_eV_per_atom": -0.259, "structure_is_from": "Alexandria"}], "energy_above_that_mixture_meV_per_atom": 28}, "notes_on_the_results": {"notes": ["A learned potential took the relaxation's first steps, and DFT finished it. Its relaxation looked for no distortion of lower symmetry, except any that an order of spins or orbitals brings. A separate calculation of its harmonic phonons, in the same method, gave an imaginary mode. That may mean that the crystal would distort at 0 K, but in a metal or a magnet it can also be only an error of that calculation. These values are for the structure as given.", "Through its 4 O, Ti1 shares an edge with 1 Ti, and corners with 10 Ti (Ti–O–Ti 97 to 180°). Through its 3 O, Ti2 shares corners with 10 Ti (Ti–O–Ti 93 to 134°). Through its 4 O, Ti3 shares edges with 3 Ti, and corners with 8 Ti (Ti–O–Ti 93 to 174°). That count leaves out Bi.", "The relaxed crystal is itself among the listed phases, one from the Materials Project, and the Materials Project or the COD lists a sample in its space group.", "The magnetic order is undecided, since the lowest states are too close to rank with confidence. DFT often gives a metal weak moments that the real one lacks, so this one's may not be real."]}, "run_times": {"relaxation_and_ground_state": ["r²SCAN single point, 11 runs: from 7 s (16 atoms, 210 k-points, light settings) to 5.0 min (64 atoms, 60 k-points, spin-polarised, light settings) on 4 vCPUs, summing to 12 min.", "r²SCAN single point, 6 runs (spin-polarised): from 3 s (32 atoms, 120 k-points, light settings) to 4 s (32 atoms, 240 k-points, light settings) on one H100 GPU, summing to 22 s.", "r²SCAN single point, 3 runs (spin-polarised): from 10 s (16 atoms, 480 k-points, light settings) to 59 s (32 atoms, 168 k-points, light settings) on 16 vCPUs, summing to 2.0 min.", "r²SCAN relaxation (16 atoms, 180 k-points, spin-polarised, 6 steps): 6 s on one H100 GPU.", "r²SCAN relaxation (32 atoms, 288 k-points, spin-polarised, 4 steps): 48 s on 16 vCPUs (AMD EPYC).", "r²SCAN single point, 2 runs (32 atoms, spin-polarised, light settings): 55 s (120 k-points) and 1.9 min (240 k-points) on 16 vCPUs (AMD EPYC).", "r²SCAN single point with band energies (16 atoms, 576 k-points, bands at 206 k-points, spin-polarised): 2.3 min on 4 vCPUs (Intel Xeon 6975P-C).", "r²SCAN single point with density of states (16 atoms, 112 k-points, 896-point k-mesh for the density of states, spin-polarised): 15 s on 16 vCPUs (AMD EPYC).", "r²SCAN+SOC single point with density of states (16 atoms, 112 k-points, 896-point k-mesh for the density of states): 20 s on one H100 GPU.", "Together these used 2.5 vCPU-hours and 47 s of an H100."]}}